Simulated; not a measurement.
{"formula": "Ni3TeSe", "space_group": "P2_1/m", "property": "orbital make-up of the electronic states", "method": {"name": "r²SCAN, with Löwdin's projections of the states", "program": "our DFT code", "known_error": "In our tests on 61 crystals, our DFT code and VASP agreed within 0.05 eV on a centre and 1 point on a share nine times in ten, but another choice of orbitals often changes a share by 10 to 60% of itself, and typically moves a centre by 0.1 eV, or by 0.3 for an early metal's d and 0.7 for a metal's p."}, "notes": ["Our DFT code projects the states on free atoms' orbitals, made orthogonal by Löwdin's method, and our own script averages over energy, so counts and shares are approximate.", "A shell's centre is the mean energy of the middle 80% of its filled states, over all its element's atoms, and its marks are the means around their 10% and 90% points. Its count includes its share of the bonds, so a formally empty shell has one too.", "Energies are from the Fermi level, and states are counted down to −12 eV, or −17 for Te 5s, Te 5p and Se 4p. A shell may have gaps between its marks, so its centre is a mean and needn't be a level. Weight in a distant band can pull a mark far out, and the centre too.", "Densities of states are of both spins, and are converged to about 5%, except beside narrow peaks and in dips. Those at the Fermi level are averaged over about 0.1 eV, so beside a steep edge they take in its tail.", "The rest of the states lies in shells that aren't named, such as most elements' outer s, or in no orbital, as between the atoms. Most metals' empty p shells aren't projected on, so their neighbours' counts and shares take in part of that weight.", "These states are calculated without spin–orbit coupling, which would split Se 4p and Te 5p.", "The remaining notes are on the crystal's structure and ground state.", "r²SCAN can give a metal moments that are too large, or that the real one lacks, and can choose the wrong order."], "values": {"filled_shells": {"Ni 3d": {"electrons_per_atom": 8.9, "centre_eV": -2.1, "lower_mark_eV": -4.1, "upper_mark_eV": -0.9}, "Te 5s": {"electrons_per_atom": 1.8, "centre_eV": -12.49, "lower_mark_eV": -13.4, "upper_mark_eV": -7.1}, "Te 5p": {"electrons_per_atom": 4.3, "centre_eV": -4.53, "lower_mark_eV": -6.9, "upper_mark_eV": -1.3}, "Se 4p": {"electrons_per_atom": 4.6, "centre_eV": -5.25, "lower_mark_eV": -7.2, "upper_mark_eV": -1.7}}, "states_at_the_fermi_level_per_eV_per_atom": 0.6, "mean_states_per_eV_per_atom_in_ranges_from_the_fermi_level": {"−1.5 to 0 eV": 1.27, "−0.3 to 0 eV": 0.52, "0 to 0.3 eV": 0.91, "0 to 1.5 eV": 0.52}, "shares_at_the_fermi_level_percent": {"Ni 3d": 66, "Te 5p": 15, "Se 4p": 12, "Te 5s": 1, "the rest": 6}, "states_at_the_fermi_level_per_eV_per_atom_of_its_element": {"Ni 3d": 0.66, "Te 5s": 0.022, "Te 5p": 0.45, "Se 4p": 0.35}}, "structure": {"cell": {"a": 5.923, "b": 3.663, "c": 7.354, "beta": 90.49}, "sites": [["Ni", "2e", 0.0147, 0.25, 0.3797], ["Ni", "2e", 0.3134, 0.25, 0.6343], ["Ni", "2e", 0.9839, 0.25, 0.8657], ["Te", "2e", 0.7109, 0.25, 0.1207], ["Se", "2e", 0.7203, 0.25, 0.6157]], "relaxed_in": "r²SCAN", "starting_structure": "a calculated one, made by putting other elements into a structure from the Materials Project or the Crystallography Open Database and relaxing it with the learned potential PET-OMat"}, "ground_state": {"method": "r²SCAN", "program": "our DFT code", "energy_above_hull_meV_per_atom": 61, "magnetic_order": "antiferromagnetic"}, "notes_on_the_results": {"notes": ["Within 1.5 eV of the Fermi level the density of states, per eV and atom and averaged over about 0.1 eV, is highest (2.37) at the lower end of that range. Within 1.5 eV of the Fermi level it is lowest (0.068) at the upper end of that range."]}, "run_times": {"this_property": ["Our DFT code, r²SCAN single point with density of states (20 atoms, 150 k-points, 972-point k-mesh for the density of states, spin-polarised): 4.0 min on 16 vCPUs (AMD EPYC)."]}}